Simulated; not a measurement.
{"material": "amorphous Zn₅₅Sn₃₀Ga₁₅ oxide", "family": "amorphous oxide semiconductors", "design": {"base": "Zn", "second": "Sn", "second_percent": 30, "third": "Ga", "third_percent": 15, "fourth": null, "fourth_percent": 0}, "nominal_atomic_percent": {"Ga": 6.32, "O": 57.89, "Sn": 12.63, "Zn": 23.16}, "method": "The learned potential PET-MAD-S 1.6 cooled 6 melts of about 97 atoms (starting temperature 3200 to 3800 K) at 71 to 83 K/ps, with its pressure corrected to DFT's, to 45% of their starting temperature, and then to 300 K in a few ps. r²SCAN+rVV10 then relaxed each glass's atoms and volume at 0 K. Springs kept the hot anions from pairing. So fast a quench leaves more disorder than a real glass has, and the composition may really crystallise or unmix. VASP then calculated the cells in r²SCAN+rVV10 at one k-point, without spin. A cell counts as relaxed if no force is over 0.15 eV/Å. A learned potential proposes how the ions follow a strain or a field, and directions in which it slides are pinned. That can leave one cell's modulus a fifth too high. The moduli are Voigt's averages, an upper bound. Neighbours are counted within 1.32 times the cation's usual distance to its three nearest anions, and their means are over the cations. The mean bond length averages each kind of bond's median. The formation energy is from the elements' crystals and molecules, whose runs had their own cutoff and k-meshes, with no correction. The electrons' responses are plain r²SCAN's. ε∞ is from our DFT code, by perturbation theory on a 3×3×3 mesh, with the cells as VASP had relaxed them. The ions' part of κ is VASP's, with Born charges from a finite field at one k-point. The spectrum is VASP's, of independent electrons on a 3×3×3 mesh, with the empty bands raised by HSE06's shift. Tauc's line is fitted where α is 30,000 to 200,000 per cm, and no gap is given where it ends well below the cells' lowest transitions. The index is at 633 nm, from our DFT code's ε∞, with that spectrum's dispersion.", "check_against_measurements": {"summary": "Against measurements on dense films and bulk glasses of oxides and oxynitrides, this method's mean error, and its root-mean-square error in a change, were: density 1% low and 5% (45 cases); Young's modulus 18% low and 21% (29 cases); index 1% high and 3% (34 cases); dielectric constant κ 3% low and 37% (76 cases); Tauc gap 13% low and 23% (31 cases, and 1 with no value). Over amorphous materials of all sorts, they were 1% high and 2% for 50 bond lengths, and 1% high and 13% for 53 coordination numbers. No formation energy or thermal conductivity was compared. Those cases had ε∞ from VASP's finite field at one k-point, so the index and κ with our DFT code's ε∞ haven't been compared with measurements.", "properties": {"density": {"bar": "met", "least_change_taken_as_resolved": "12%"}, "Young's modulus": {"bar": "missed, with an error in a change of 21% (23% among films), against a bar of 11% and 64% for predicting no change", "least_change_taken_as_resolved": "26%"}, "refractive index": {"bar": "missed, with an error in a change of 4.1% among films, against a bar of 3.5% and 19% for predicting no change", "least_change_taken_as_resolved": "7%"}, "dielectric constant κ": {"bar": "missed, with an error in a change of 37% (45% among films), against a bar of 15% and 90% for predicting no change", "least_change_taken_as_resolved": "57%"}, "mean bond length": {"bar": "missed, with an error in a change of 2.7% among films, against a bar of 2% and 22% for predicting no change", "least_change_taken_as_resolved": "4%"}, "mean coordination number": {"bar": "missed, with an error in a change of 13% (15% among films), against a bar of 10% and 69% for predicting no change", "least_change_taken_as_resolved": "17%"}}}, "density_g_per_cm3": {"mean": 5.93, "standard_error": 0.054, "cells": 6}, "youngs_modulus_gpa": {"mean": 107.299, "standard_error": 3.062, "cells": 6}, "refractive_index": {"mean": 2.096, "standard_error": 0.005, "cells": 4}, "static_dielectric_constant": {"mean": 14.034, "standard_error": 0.142, "cells": 4}, "mean_coordination": {"mean": 4.808, "standard_error": 0.034, "cells": 6}, "mean_bond_length_angstrom": {"mean": 2.011, "standard_error": 0.003, "cells": 6}, "formation_energy_ev_per_atom": {"mean": -1.703, "standard_error": 0.006, "cells": 6}, "reuss_lower_bound_on_youngs_modulus_gpa": 97.876, "neighbours": {"Ga": {"O": {"number": 4.444, "median_distance_angstrom": 1.887}}, "O": {"Ga": {"number": 0.475, "median_distance_angstrom": 1.887}, "Sn": {"number": 1.264, "median_distance_angstrom": 2.069}, "Zn": {"number": 1.757, "median_distance_angstrom": 2.002}}, "Sn": {"O": {"number": 5.757, "median_distance_angstrom": 2.069}}, "Zn": {"O": {"number": 4.385, "median_distance_angstrom": 2.002}}}, "notes_on_the_results": {"remarks": ["HSE06's highest filled and lowest empty levels at Γ, which may be a defect's, lie 2.15, 2.39, 2.59, 2.27 eV apart in the cells. It puts the six levels on each side of the gap 1.22 eV further apart, on average, than r²SCAN does.", "No Tauc gap is given, since the fitted line ends below the cells' lowest transitions.", "The cells' own indices are 2.098, 2.085, 2.090, 2.110, and those cells' mean density is 5.998 g/cm³."]}, "run_times": ["r²SCAN response to a field in our DFT code, 4 runs (95 to 100 atoms): 27 to 41 s each on one H100."]}